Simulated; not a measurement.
{"formula": "Ni6InSi", "space_group": "P4/mmm", "property": "magnetic ground state among collinear orders", "method": {"name": "r²SCAN", "program": "dft", "known_error": "On metals of V to Ni other than oxides and halides in our tests, it told rightly whether a magnet has a net moment or is an antiferromagnet in 82 of 96, made strong magnets' net moments 14% too large on average, and gave moments to 13 of 22 that have no magnetic order. Its competing phases and elements may have used any of our builds. Put on one zero, their energies agreed within 0.13 meV per atom in nine of ten, but about one magnetic run in fifty ended in another state."}, "notes": ["The moments are spins alone, and a site's is that within a sphere whose radius is about 0.4 of its atom's shortest bond.", "A label such as Ni2 counts that element's sites, in the structure's order.", "Plain r²SCAN's moments in the antiferromagnetic metals that we tested were about right where the measured ones are large, but 1 to 2 μB too high where those are about 2 μB or less. Plain r²SCAN also gives moments, small or large, to many metals that have no magnetic order."], "caution": "Some of these results are doubtful; see the notes after them.", "values": {"magnetic_order": "antiferromagnetic", "kind_of_order_is_decided_in_this_method": false, "net_moment_μB_per_formula_unit": 0.0, "site_moments_μB": {"Ni2": [0.45, -0.45], "Ni3": [0.24, -0.24]}, "list_of_orders": [{"order": "the ground state's order (spins opposed in all of the Ni3–Ni3 pairs at 3.88 Å)", "energy_meV_per_magnetic_atom": -1.1}, {"order": "parallel spins", "energy_meV_per_magnetic_atom": 0}, {"order": "no moments", "energy_meV_per_magnetic_atom": 12.6}]}, "structure": {"cell": {"a": 3.603, "c": 7.099}, "sites": [["Ni", "1a", 0, 0, 0], ["Ni", "1b", 0, 0, 0.5], ["Ni", "4i", 0, 0.5, 0.2736], ["In", "1c", 0.5, 0.5, 0], ["Si", "1d", 0.5, 0.5, 0.5]], "relaxed_in": "r²SCAN", "starting_structure": "a calculated one, made by putting other elements into a structure from the Materials Project or the Crystallography Open Database and relaxing it with the learned potential PET-OMat"}, "ground_state": {"method": "r²SCAN", "program": "dft", "energy_above_hull_meV_per_atom": 39}, "notes_on_the_results": {"notes": ["By their coarse meshes of k-points, the list's energies can be several meV off.", "The magnetic order is undecided, since the lowest states are too close to rank with confidence. One of them has a net moment of 1.1 μB per formula unit, and the values are for another. Spins are parallel out to 3.60 Å, and opposed in all of the Ni3–Ni3 pairs at 3.88 Å and in none at 4.10 Å. The spins form (001) layers 1.6 to 3.9 Å apart, three up and three down. DFT often gives a metal weak moments that the real one lacks, so this one's may not be real.", "This is the lowest state found from 14 collinear starts. The list's distances and energies, per magnetic atom, are from rougher runs with fewer k-points, on the structure relaxed from parallel spins. With the full k-points, and relaxed only where that promised a gain, this state lies 0.9 meV per magnetic atom below parallel spins. Relaxing this order promised next to no gain, so its structure is the one to which the parallel start relaxed. The atoms that count as magnetic here are 5/6 of the Ni."]}}